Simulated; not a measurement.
{"material": "amorphous SiO₂/largely crystalline HfO₂ with an oxide layer of 50% Rb and 50% Ta", "family": "dipole layers between amorphous silica and largely crystalline hafnia", "design": {"dopant": "Rb", "codopant": "Ta", "share": 50}, "added_cations_1e14_per_cm2": {"Rb": 3.63, "Ta": 3.63}, "method": "Learned potentials made this structure. NEP89 quenched the two films, and PET-MAD relaxed them, and then, with every mass set to 25 u, melted the middle of the stack at 5000 K, held it at 3200 K for 4.5 ps, cooled it to 1400 K in 9 ps and then to 100 K, and relaxed it. r²SCAN at 500 eV (PAW, Γ point, dipole correction) then relaxed it for up to 12 steps, towards 0.12 eV/Å. Atoms tagged 0 stayed where the potentials put them, and those tagged 2 moved as one body. The undoped stacks' and crystalline oxides' values were calculated beforehand in the DFT code, with the same PAW files. A threshold shift is the vacuum step of a blank, which is the same stack with a layer of HfO₂, less this stack's.", "check_against_measurements": "This method missed its check: for six elements, differences between mean shifts were 0.32 V off, where 0.25 was allowed and predicting no change gives 0.44. That supports a large change's direction, and not its size. The other quantities are unchecked. No measured shift was compared for Rb.", "limits": "There is no silicon channel, gate metal or fixed charge, and the layer was put at the interface by hand. The potentials have no explicit long-range electrostatics. PET-MAD's energies favour large dipoles more than r²SCAN's do, so it probably exaggerates differences between layers. The slab's free faces can set its gap. The melt's height is fixed by an assumed volume for each oxide, which the added thickness mostly repeats.", "note": "This is one small glass. Its step scatters from glass to glass by 0.6 to 1.2 V, depending on the layer, so only the mean of many is a prediction. A state's shares are as the DFT code divides it among the atoms, and another division would give other shares.", "zero_of_the_shifts": "The blank only adds HfO₂ to HfO₂, which should shift nothing, yet its vacuum step lies 0.26 ± 0.05 V from that of the stack with no layer, for an unknown cause. So the zero of these shifts is unsure by about that much, and those from the blank were mostly more negative than the measured ones.", "threshold_shift_of_all_cells_V": {"mean": -1.18, "standard_error": 0.084, "cells": 128, "mean_from_the_stack_with_no_layer": -0.916}, "r2SCAN": {"vacuum_step_hafnia_less_silica_eV": 0.19, "slab_gap_eV": 3.997, "highest_filled_state_shares": {"Si": 0.06, "O": 0.94, "Hf": 0.0, "Ta": 0.0, "Rb": 0.01}, "lowest_empty_state_shares": {"Si": 0.27, "O": 0.71, "Hf": 0.0, "Ta": 0.0, "Rb": 0.03}, "threshold_shift_V": -2.056, "largest_force_left_eV_per_angstrom": 0.114, "dopants": {"Rb": {"effective_coordination_number": 5.34, "oxygen_bond_angstrom": 2.984, "share_of_its_oxygens_on_Si": 0.63, "share_of_its_oxygens_on_Hf": 0.26}, "Ta": {"effective_coordination_number": 4.57, "oxygen_bond_angstrom": 1.913, "share_of_its_oxygens_on_Si": 0.24, "share_of_its_oxygens_on_Hf": 0.59}}, "Si_O_Si_bridges": 45, "oxygens_on_one_Si": 6, "O_O_bonds": 0}, "structure_from_the_learned_potentials": {"cell_angstrom": [10.5, 10.5, 30.0], "elements": "Si O O O O Si O Si O O O O O O O O Si O O O O Si Si O Si Si Si Si O O O O O O O O O Si O O O Si Si O O O Si O Si Si Si Si O O Si O O O O O O O Si Si O O Si Si O Si O O O O O O O Hf O O O O O O Hf Hf Hf Hf Hf Hf Hf O O Hf Hf Hf Hf Hf Hf Hf Hf Hf Hf O O O O O Hf O O O Hf O O Hf O O O O O O O O O O O O O Hf O O Hf O O O O O Hf O O O O O Ta Rb O O O O O Ta Rb Ta Rb O O Ta O O O O O Rb", "tags": "00000110011001011111111110001000100000011011111001110100100101001111111022111212111212111222212111111221221221112122111222122212221122221112211211111111111111111111", "positions_angstrom": [[9.438, 1.567, 7.508], [3.667, 6.087, 7.667], [10.252, 8.343, 5.887], [7.912, 2.169, 7.661], [0.241, 3.894, 8.789], [9.111, 7.553, 14.052], [3.908, 4.838, 16.579], [0.986, 3.529, 7.416], [6.335, 0.138, 7.422], [6.625, 5.758, 11.685], [3.512, 10.355, 12.055], [3.45, 8.221, 9.191], [4.907, 9.695, 5.53], [1.5, 1.642, 11.08], [9.073, 8.654, 8.387], [2.132, 4.11, 15.023], [9.957, 4.827, 12.66], [5.98, 0.416, 11.484], [10.493, 5.086, 11.135], [1.435, 9.95, 15.66], [10.192, 8.203, 15.044], [6.238, 7.15, 10.899], [5.093, 9.824, 12.382], [9.862, 6.275, 13.359], [9.757, 4.78, 9.73], [6.342, 1.71, 7.778], [2.511, 9.424, 8.6], [1.383, 8.343, 6.091], [8.911, 6.962, 17.324], [2.467, 2.821, 7.538], [5.47, 8.047, 7.471], [5.261, 2.635, 6.961], [6.417, 3.058, 11.618], [9.355, 0.16, 6.727], [1.267, 4.969, 6.742], [10.402, 2.577, 6.652], [9.43, 6.233, 9.127], [3.481, 10.419, 5.942], [10.253, 1.352, 8.902], [1.614, 10.102, 9.718], [5.336, 6.542, 9.677], [2.72, 5.62, 6.421], [2.885, 1.383, 11.937], [8.276, 4.168, 10.09], [5.931, 1.911, 9.316], [0.233, 2.661, 19.387], [1.454, 2.954, 14.172], [7.583, 8.795, 6.142], [6.082, 9.27, 6.607], [5.592, 1.868, 10.875], [1.174, 8.746, 14.552], [9.07, 7.698, 9.664], [2.229, 6.995, 5.657], [9.869, 0.118, 11.174], [9.071, 9.065, 6.798], [2.196, 9.582, 5.372], [8.773, 8.704, 12.902], [1.453, 8.596, 7.697], [3.56, 4.339, 5.754], [7.595, 7.794, 10.321], [3.37, 10.364, 7.583], [10.179, 8.114, 10.79], [4.518, 7.212, 8.48], [3.714, 2.834, 6.441], [5.48, 9.816, 13.886], [8.463, 4.187, 12.686], [10.025, 9.224, 12.001], [7.397, 4.318, 11.473], [2.583, 2.066, 13.367], [0.523, 0.725, 10.185], [4.034, 2.214, 11.135], [3.457, 1.497, 5.511], [0.414, 9.803, 22.601], [3.919, 2.029, 22.81], [7.386, 3.269, 18.948], [2.062, 2.234, 17.049], [3.951, 0.962, 18.971], [7.417, 0.557, 24.19], [5.667, 0.598, 20.852], [7.413, 9.802, 22.603], [5.602, 2.403, 17.121], [6.64, 5.647, 18.413], [2.282, 3.388, 20.976], [5.665, 6.964, 24.621], [7.352, 4.639, 20.471], [3.917, 0.555, 24.189], [8.918, 1.928, 18.942], [7.39, 9.921, 20.497], [2.286, 7.394, 19.109], [2.166, 8.394, 23.086], [9.166, 3.147, 23.106], [9.164, 4.521, 24.575], [2.167, 1.707, 24.625], [9.232, 7.488, 19.219], [5.666, 8.394, 23.086], [0.55, 10.005, 20.436], [2.246, 2.158, 19.134], [5.689, 1.962, 19.343], [5.562, 7.386, 19.217], [3.813, 4.87, 20.504], [3.875, 10.06, 20.512], [7.415, 5.813, 24.2], [3.915, 5.814, 24.2], [5.707, 5.912, 20.734], [9.165, 6.962, 24.621], [5.664, 9.768, 24.553], [3.904, 8.712, 18.932], [2.164, 4.521, 24.574], [5.667, 3.145, 23.106], [5.771, 3.324, 20.989], [5.609, 8.619, 20.919], [2.143, 0.735, 20.752], [0.415, 5.813, 24.199], [1.924, 5.98, 20.554], [3.914, 4.553, 22.621], [0.416, 0.557, 24.189], [9.241, 0.526, 20.364], [2.205, 8.681, 20.921], [7.427, 8.38, 19.144], [0.415, 4.555, 22.619], [5.665, 4.522, 24.574], [7.416, 4.555, 22.62], [0.451, 8.435, 19.048], [0.416, 2.032, 22.81], [9.168, 9.766, 24.554], [2.164, 6.963, 24.619], [7.734, 7.165, 14.772], [3.916, 7.277, 22.804], [0.415, 7.276, 22.802], [9.166, 8.392, 23.086], [5.888, 7.672, 17.026], [9.048, 3.421, 21.01], [2.168, 3.146, 23.106], [9.167, 1.706, 24.628], [7.415, 7.276, 22.803], [7.418, 2.031, 22.811], [9.438, 1.276, 17.098], [7.222, 0.673, 18.865], [0.444, 4.409, 20.44], [5.669, 1.706, 24.628], [2.167, 9.768, 24.554], [9.278, 5.706, 20.043], [9.181, 8.61, 20.986], [3.911, 9.802, 22.601], [0.746, 0.958, 16.621], [2.29, 7.08, 11.654], [4.322, 3.577, 19.0], [2.339, 7.741, 14.344], [0.48, 3.734, 13.143], [5.348, 8.261, 11.696], [1.073, 0.389, 18.499], [7.283, 6.567, 16.561], [7.67, 1.301, 14.417], [1.665, 4.804, 16.838], [4.661, 6.616, 14.403], [3.939, 6.198, 18.971], [10.432, 4.53, 16.654], [5.406, 4.218, 17.324], [1.718, 6.644, 17.343], [0.49, 1.897, 14.932], [0.796, 9.338, 12.986], [1.838, 4.27, 18.696], [6.637, 4.882, 15.945], [4.397, 10.189, 16.347]]}, "structure_after_r2SCAN": {"cell_angstrom": [10.5, 10.5, 30.0], "elements": "Si O O O O Si O Si O O O O O O O O Si O O O O Si Si O Si Si Si Si O O O O O O O O O Si O O O Si Si O O O Si O Si Si Si Si O O Si O O O O O O O Si Si O O Si Si O Si O O O O O O O Hf O O O O O O Hf Hf Hf Hf Hf Hf Hf O O Hf Hf Hf Hf Hf Hf Hf Hf Hf Hf O O O O O Hf O O O Hf O O Hf O O O O O O O O O O O O O Hf O O Hf O O O O O Hf O O O O O Ta Rb O O O O O Ta Rb Ta Rb O O Ta O O O O O Rb", "tags": "00000110011001011111111110001000100000011011111001110100100101001111111022111212111212111222212111111221221221112122111222122212221122221112211211111111111111111111", "positions_angstrom": [[9.438, 1.567, 7.508], [3.667, 6.087, 7.667], [10.252, 8.343, 5.887], [7.912, 2.169, 7.661], [0.241, 3.894, 8.789], [9.391, 7.41, 14.116], [4.359, 3.987, 16.701], [0.986, 3.529, 7.416], [6.335, 0.138, 7.422], [6.644, 5.763, 11.685], [3.561, 10.365, 12.055], [3.45, 8.221, 9.191], [4.907, 9.695, 5.53], [1.522, 1.638, 11.076], [9.073, 8.654, 8.387], [2.173, 3.93, 15.188], [10.041, 4.704, 12.689], [5.998, 0.409, 11.417], [10.561, 4.921, 11.149], [1.912, 9.716, 15.51], [10.536, 8.063, 15.04], [6.257, 7.164, 10.915], [5.149, 9.842, 12.383], [10.13, 6.168, 13.346], [9.767, 4.773, 9.744], [6.342, 1.71, 7.778], [2.511, 9.424, 8.6], [1.383, 8.343, 6.091], [9.433, 6.297, 17.349], [2.467, 2.821, 7.538], [5.47, 8.047, 7.471], [5.261, 2.635, 6.961], [6.418, 3.082, 11.609], [9.355, 0.16, 6.727], [1.267, 4.969, 6.742], [10.402, 2.577, 6.652], [9.43, 6.233, 9.127], [3.481, 10.419, 5.942], [10.253, 1.352, 8.902], [1.62, 10.11, 9.705], [5.359, 6.563, 9.673], [2.72, 5.62, 6.421], [2.925, 1.377, 11.921], [8.287, 4.175, 10.101], [5.939, 1.934, 9.304], [0.981, 1.921, 19.638], [1.51, 2.792, 14.276], [7.583, 8.795, 6.142], [6.082, 9.27, 6.607], [5.616, 1.874, 10.868], [1.494, 8.56, 14.424], [9.086, 7.701, 9.671], [2.229, 6.995, 5.657], [9.943, 0.053, 11.227], [9.071, 9.065, 6.798], [2.196, 9.582, 5.372], [8.977, 8.571, 12.999], [1.453, 8.596, 7.697], [3.56, 4.339, 5.754], [7.624, 7.802, 10.344], [3.37, 10.364, 7.583], [10.23, 8.073, 10.766], [4.518, 7.212, 8.48], [3.714, 2.834, 6.441], [5.595, 9.883, 13.865], [8.494, 4.208, 12.694], [10.154, 9.137, 12.024], [7.419, 4.323, 11.49], [2.653, 2.092, 13.337], [0.53, 0.717, 10.2], [4.051, 2.217, 11.097], [3.457, 1.497, 5.511], [1.099, 9.069, 22.721], [4.604, 1.295, 22.929], [8.045, 2.655, 19.081], [2.606, 1.83, 17.137], [4.654, 0.32, 19.092], [8.102, -0.177, 24.309], [6.352, -0.106, 20.962], [8.098, 9.069, 22.722], [6.32, 1.774, 17.18], [7.182, 5.007, 18.39], [2.997, 2.651, 21.132], [6.35, 6.23, 24.74], [8.006, 3.972, 20.625], [4.602, -0.179, 24.308], [9.602, 1.362, 19.186], [8.089, 9.216, 20.62], [2.921, 6.736, 19.32], [2.85, 7.66, 23.205], [9.851, 2.413, 23.225], [9.849, 3.787, 24.694], [2.852, 0.973, 24.745], [9.888, 6.787, 19.247], [6.351, 7.66, 23.205], [1.187, 9.305, 20.584], [2.928, 1.46, 19.245], [6.402, 1.293, 19.478], [6.185, 6.721, 19.328], [4.433, 4.166, 20.611], [4.561, 9.385, 20.642], [8.1, 5.08, 24.319], [4.6, 5.08, 24.319], [6.372, 5.208, 20.813], [9.85, 6.229, 24.74], [6.349, 9.034, 24.672], [4.528, 8.055, 19.074], [2.848, 3.787, 24.694], [6.352, 2.412, 23.226], [6.482, 2.594, 21.131], [6.28, 7.916, 21.034], [2.798, 0.005, 20.812], [1.1, 5.079, 24.318], [2.558, 5.304, 20.738], [4.598, 3.82, 22.74], [1.101, -0.177, 24.308], [9.936, -0.153, 20.53], [2.866, 7.978, 21.061], [8.087, 7.686, 19.25], [1.099, 3.821, 22.738], [6.35, 3.788, 24.693], [8.101, 3.822, 22.739], [1.096, 7.794, 19.153], [1.101, 1.298, 22.929], [9.853, 9.032, 24.673], [2.849, 6.229, 24.738], [8.102, 6.886, 14.899], [4.601, 6.543, 22.923], [1.1, 6.543, 22.921], [9.851, 7.659, 23.205], [6.386, 7.114, 17.17], [9.712, 2.711, 21.099], [2.852, 2.412, 23.225], [9.852, 0.972, 24.747], [8.1, 6.543, 22.922], [8.102, 1.298, 22.93], [10.003, 0.737, 17.303], [7.96, 0.045, 19.048], [1.12, 3.73, 20.579], [6.353, 0.972, 24.747], [2.852, 9.034, 24.673], [9.921, 5.046, 20.164], [9.853, 7.89, 21.073], [4.596, 9.068, 22.72], [1.267, 0.554, 16.71], [2.417, 6.902, 11.561], [5.117, 2.951, 19.114], [2.619, 7.522, 14.146], [0.427, 3.558, 13.325], [5.379, 8.282, 11.688], [1.782, -0.215, 18.437], [7.753, 6.015, 16.615], [8.082, 1.216, 14.981], [2.139, 4.069, 17.167], [4.563, 5.838, 14.673], [4.551, 5.545, 19.112], [10.938, 3.661, 17.546], [5.97, 3.562, 17.391], [2.231, 5.903, 17.603], [0.747, 1.653, 15.112], [0.998, 9.195, 12.913], [2.69, 3.58, 18.994], [7.067, 4.37, 15.914], [4.831, 9.575, 16.409]]}, "run_times": ["melt and quench of 2 cells with the learned potential PET-MAD, 64 runs (164 atoms): 2,657 to 6,683 s each on 4 vCPUs (AMD EPYC, Intel Xeon).", "r²SCAN relaxation, 128 runs (164 atoms): 102 to 1,099 s each on 16 vCPUs (AMD EPYC, Intel Xeon).", "HSE06 single point, 4 runs (164 atoms): 450 to 1,037 s each on 16 vCPUs (AMD EPYC, Intel Xeon)."]}